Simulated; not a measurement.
{"formula": "Rb2MnSc2S6", "space_group": "C2/m", "property": "magnetocrystalline anisotropy and orbital moments", "method": {"name": "r²SCAN with spin–orbit coupling, in the projected form, by second variation", "program": "dft", "known_error": "On insulators with first-row d³ or high-spin d⁵ ions in our tests, it missed the measured anisotropy by up to 0.35 meV per magnetic atom. On eight of those in the DFT code, second variation missed by up to 0.13 meV, which was half of that crystal's measured value, and gave the wrong sign for one with a tiny anisotropy. r²SCAN has no unique form for spins that can tilt. On 60 random magnets with small cells, in the DFT code but with older PAW data and coarser k-meshes, the spin–orbit part in its multicollinear form, which we trust less, differed from the projected form's by a median of 21%, and had the other sign for 6. In the projected form, second variation came within 10% of self-consistent runs for 56 of the 58 of those that had both."}, "notes": ["These values belong to the calculated collinear order, which may well not be the real one, and another order would have others.", "The anisotropy is for 0 K, and includes the dipolar energy.", "An element's sites are numbered as they come in the structure.", "The remaining notes are on the crystal's structure and ground state.", "r²SCAN can choose the wrong magnetic order, or give one to a crystal that really has none."], "caution": "Some of these results are doubtful; see the notes after them.", "structure": {"cell": {"a": 6.38, "b": 10.976, "c": 8.09, "beta": 106.16}, "sites": [["Rb", "4g", 0, 0.1718, 0], ["Mn", "2c", 0, 0, 0.5], ["Sc", "4h", 0, 0.3327, 0.5], ["S", "4i", 0.2497, 0, 0.3255], ["S", "8j", 0.2189, 0.155, 0.6762]], "relaxed_in": "r²SCAN", "starting_structure": "a calculated one from the Alexandria database"}, "values": {"anisotropy_constant_MJ_per_m3": 0.0052, "anisotropy_energy_meV_per_magnetic_atom": 0.0088, "easy_axis": "b", "hard_axis": "[0.32 0 1]", "direction_is_clear_of_the_known_error": false, "spin_magnetisation_T": 0.13}, "ground_state": {"method": "r²SCAN", "program": "dft", "energy_above_hull_meV_per_atom": 31, "magnetic_order": "ferromagnetic", "kind_of_order_is_decided_in_this_method": false}, "notes_on_the_results": {"notes": ["Spin–orbit coupling is added to the collinear state by second variation. In r²SCAN the spin moments within atomic spheres are Mn 3.11, S1 −0.04, S2 −0.04 μB. Without spin–orbit coupling, and on a rough k-mesh, the gap is about 1.0 eV.", "The easiest direction comes out as b. Spins along [1 0 0.02] cost 0.0088 meV per magnetic atom more, and along [0.32 0 1], the hardest, 0.0415. The barrier between the first two is K = 0.0052 MJ/m³, to within about 0.0003 from the k-points and their smearing. K is less than semilocal functionals usually miss by in an insulator, so which direction is easier isn't settled.", "In meV per magnetic atom, the energy along [1 0 0.02] less that along b is made of +0.0086 from spin–orbit coupling in second variation and +0.0002 from the dipolar fields between the atoms (without a sample's shape). Half the change in each element's spin–orbit energy is Rb +0.0008, Mn +0.0077, Sc +0.0001, S +0.0000. That splits what two elements cause together equally between them, and would add up to the first part if second order were exact.", "Orbital moments projected on orthogonalised (Löwdin) atomic orbitals are all under 0.002 μB.", "The anisotropy field 2|K|/M would be 0.102 T and the hardness 0.63, but no field, magnetic hardness or energy product is given as a value, since K's sign isn't settled.", "The dipolar part is summed over the spin density of the run without spin–orbit coupling. It leaves out each atom's field on itself, taking an atom to be all the points that lie nearest to it. With touching spheres as the atoms, it would be +0.0003 meV per magnetic atom, in place of +0.0002.", "In its projected form, r²SCAN sees the spin density only along the direction that is being tested, so a tilt of the spins away from that direction has no exchange field.", "The finest k-mesh has 504 points, with a smearing of 0.05 eV. The directions are compared by their free energies at that smearing. The PAW data and the cutoff, of 528 eV, are the defaults of the DFT code.", "The remaining notes are on the crystal's structure and ground state.", "The magnetic order is undecided, since the lowest states are too close to rank with confidence.", "Without a U, the gap in r²SCAN of a compound with moments on an open d shell can be several times too narrow."]}, "run_times": {"this_property": ["r²SCAN single point (11 atoms, 63 k-points, spin-polarised): 24 s on 4 vCPUs (Intel Xeon).", "NumPy and SciPy, dipolar sum over the spin density: 12 s on 4 vCPUs (Intel Xeon).", "r²SCAN single point with force-theorem magnetic anisotropy, continued from the converged state (11 atoms, 63 k-points, 504-point k-mesh for the non-self-consistent bands, spin-polarised): 3.5 min on 4 vCPUs (Intel Xeon).", "Together these used 16 vCPU-minutes."]}}